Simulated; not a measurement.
{"formula": "Rb2CdCl2F2", "space_group": "I4/mmm", "property": "spin–orbit splittings at the band edges", "method": {"name": "r²SCAN with spin–orbit coupling", "program": "dft", "known_error": "In our tests on 11 semiconductors with no atom heavier than tellurium, r²SCAN's split-off energies were typically 5% under the measured ones (in Carrier and Wei, arXiv:cond-mat/0403409), while its gaps are usually too narrow, and its spin splittings have had only one test against measurement (Sakano et al., arXiv:1205.3005)."}, "notes": ["The bands, and so the gap, were made self-consistent with spin–orbit coupling, with no atom moved.", "The crystal has an inversion, which with time reversal keeps every level twofold, so no band's spins are split.", "Coordinates of k are in the reciprocal axes of the conventional cell.", "The remaining notes are on the crystal's structure and ground state.", "The gap of a halide in r²SCAN+rVV10 is typically 25 to 35% too narrow, by our tests."], "values": {"r²SCAN_gap_without_the_coupling_eV": 4.51, "r²SCAN_gap_with_the_coupling_eV": 4.5, "valence_top_at": "zone-boundary point k = (0.5, 0.5, 0)", "conduction_bottom_at": "Γ", "valence_spin_splitting_meV": 0, "valence_spin_splitting_coefficient_α_eV_Å": 0, "conduction_spin_splitting_meV": 0, "conduction_spin_splitting_coefficient_α_eV_Å": 0}, "structure": {"cell": {"a": 4.553, "c": 15.599}, "sites": [["Rb", "4e", 0, 0, 0.3742], ["Cd", "2a", 0, 0, 0], ["Cl", "4e", 0, 0, 0.1636], ["F", "4c", 0, 0.5, 0]], "relaxed_in": "r²SCAN+rVV10", "starting_structure": "a calculated one, made by putting other elements into a structure from the Materials Project or the Crystallography Open Database and relaxing it with the learned potential PET-OMat"}, "ground_state": {"method": "r²SCAN+rVV10", "program": "dft", "energy_above_hull_meV_per_atom": 0, "magnetic_order": "none"}, "notes_on_the_results": {"notes": ["Without the coupling, neither edge is a threefold level that lies clear of the other bands, so no split-off energy is given."]}, "run_times": {"this_property": ["r²SCAN single point, 2 runs (7 atoms): 4 s (75 k-points) and 6 s (243 k-points) on 4 vCPUs (AMD EPYC).", "r²SCAN single point with band energies, 2 runs (7 atoms, 75 k-points): 5 s (bands at 7 k-points) and 7 s (bands at 55 k-points) on 4 vCPUs (AMD EPYC).", "r²SCAN+SOC single point with band energies (7 atoms, 75 k-points, with a search for the band edges over many further k-points): 7 s on 16 vCPUs (AMD EPYC).", "Together these used 3.3 vCPU-minutes."]}}